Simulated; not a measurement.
{"formula": "Ir2InGa2", "space_group": "I4/mmm", "property": "plasma frequency and Fermi velocity", "method": {"name": "r²SCAN", "program": "The DFT code and BoltzTraP2 26.3.1", "known_error": "In our tests on 28 metals, its plasma frequencies missed the measured ones by 13% in the median and were mostly too high, most of all in the magnets Fe and FeSn, at 1.7 and 2.6 times the measured."}, "notes": ["BoltzTraP2 interpolated the bands from 244 irreducible k-points. The sums over the Fermi surface are at 300 K, without spin–orbit coupling. The plasma frequency is Drude's, unscreened. All electrons are taken to have one mean free path λ, which isn't calculated. Correlations that make electrons heavier are left out."], "values": {"plasma_frequency_eV": 4.16, "rms_fermi_velocity_1e5_m_per_s": 7.35, "resistivity_times_mean_free_path_1e-16_ohm_m2": 21.5, "lowest_plasma_frequency_eV": 2.04, "highest_plasma_frequency_eV": 4.89, "resistivity_times_mean_free_path_along_best_axis_1e-16_ohm_m2": 15.8, "resistivity_times_mean_free_path_along_worst_axis_1e-16_ohm_m2": 78.5}, "structure": {"cell": {"a": 3.66, "c": 12.393}, "sites": [["Ir", "4e", 0, 0, 0.3919], ["In", "2a", 0, 0, 0], ["Ga", "4d", 0, 0.5, 0.25]], "relaxed_in": "r²SCAN", "starting_structure": "a calculated one from the Alexandria database"}, "ground_state": {"method": "r²SCAN", "program": "dft", "energy_above_hull_meV_per_atom": 94, "magnetic_order": "none"}, "notes_on_the_results": {"notes": ["The plasma frequency is 4.89 eV in the ab plane and 2.04 along c, with a root mean square of 4.16. On their own k-mesh, these sums have 0.20 states per eV and atom at the Fermi level.", "The resistivity times λ is 15.8 × 10⁻¹⁶ Ω m² in the ab plane and 78.5 along c, with a harmonic mean of 21.5."]}, "run_times": {"this_property": ["r²SCAN single point with band energies, 3 runs (5 atoms, 512 k-points): from 10 s (bands at 100 k-points) to 29 s (bands at 320 k-points) on 4 vCPUs (Intel Xeon), summing to 53 s.", "BoltzTraP2, band interpolation and Boltzmann transport, 2 runs (5 atoms, 3 bands): 9 s (100 irreducible k-points) and 10 s (244 irreducible k-points) on 4 vCPUs (AMD EPYC).", "Together these used 4.8 vCPU-minutes."]}}